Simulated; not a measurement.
{"formula": "Pb3ZrTi2O9", "space_group": "Cm", "property": "surface energy and band edges", "of": {"face": "(1 1 0)", "terminations": ["half a plane of O, with O at 0.76 Å beneath it as cut", "half a plane of O, with Pb at 0.52 Å beneath it as cut"]}, "method": {"name": "r²SCAN on a slab", "program": "dft"}, "notes": ["The cut leaves half of one plane on each side, and a face that ends in a whole plane can have very different values.", "The cut breaks 17.0 Pb–O (2.44 to 2.88 Å) and 7.3 Ti–O (1.93 to 2.05 Å) bonds per nm², for the two new faces together.", "The slab's two sides differ, so its energy and stress are their means, and any pair of numbers is in the order of the terminations.", "The slab is bare and stoichiometric. A learned potential (PET-OMat) chose its cut.", "The values leave out spin–orbit coupling.", "The remaining notes are on the crystal's structure and ground state.", "The gap in r²SCAN is typically 20 to 30% too narrow, by our tests."], "caution": "Some of these results are doubtful; see the notes after them.", "values": {"mean_surface_energy_J_per_m2": null, "ionisation_energy_eV": null, "electron_affinity_eV": null}, "structure": {"cell": {"a": 10.276, "b": 5.604, "c": 7.035, "beta": 94.12}, "sites": [["Pb", "2a", 0, 0, 0], ["Pb", "2a", 0.3231, 0, 0.6337], ["Pb", "2a", 0.6577, 0, 0.3081], ["Zr", "2a", 0.6818, 0, 0.8039], ["Ti", "2a", 0.0066, 0, 0.4733], ["Ti", "2a", 0.3522, 0, 0.1323], ["O", "2a", 0.2168, 0, 0.275], ["O", "2a", 0.5385, 0, 0.9697], ["O", "2a", 0.8699, 0, 0.6121], ["O", "4b", 0.1232, 0.2377, 0.6052], ["O", "4b", 0.2997, 0.2449, 0.9496], ["O", "4b", 0.4615, 0.2527, 0.2828]], "relaxed_in": "r²SCAN", "starting_structure": "a calculated one from the Alexandria database", "slab": {"atoms": 75, "thickness_A": 24.6, "surface_cell": {"a": 5.85, "b": 7.03, "gamma": 93.6}}}, "ground_state": {"method": "r²SCAN", "program": "dft", "energy_above_hull_meV_per_atom": 20, "magnetic_order": "none"}, "notes_on_the_results": {"notes": ["As cut, the slab has an electric field inside, from a polar cut or from charge that passes between its sides, and it wasn't relaxed. Another termination of this face needn't have one. Such a field tilts a slab's levels, and makes its energy depend on its thickness. So its figures are unreliable, and none is given as a value."], "on_the_method": {"known_error": "None applies, since it gives no value."}}, "run_times": {"this_property": ["The learned potential PET-OMat, first guess at the structure, which DFT may not use (15 atoms): 15 s on 4 vCPUs (AMD EPYC).", "The learned potential PET-OMat, screening and relaxations of candidate slabs, 6 runs (at most 128 atoms): from 88 s (1 face) to 15 min (13 faces) on 16 vCPUs (AMD EPYC), summing to 36 min.", "r²SCAN single point, 24 runs: from 13 s (30 atoms, 36 k-points) to 11 min (150 atoms, 35 k-points, cell with vacuum) on 16 vCPUs (AMD EPYC), summing to 60 min.", "r²SCAN single point, 5 runs (15 atoms): from 15 s (81 k-points) to 24 s (72 k-points) on 4 vCPUs (AMD EPYC), summing to 1.7 min.", "r²SCAN single point (180 atoms, 30 k-points, cell with vacuum): 9.9 min on 32 vCPUs (AMD EPYC).", "r²SCAN single point with band energies, 2 runs (15 atoms, bands at 1 k-point): 12 s (36 k-points) and 14 s (48 k-points) on 4 vCPUs (AMD EPYC).", "HSE06 single point with band energies (15 atoms, 48 k-points, bands at 4 k-points): 38 s on 16 vCPUs (AMD EPYC).", "Together these used 31 vCPU-hours.", "These runs were for 9 cuts of its faces together."]}}